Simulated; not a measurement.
{"formula": "ZrP2", "space_group": "I4/mcm", "property": "electric field gradients and quadrupole couplings", "method": {"name": "r²SCAN", "program": "dft", "known_error": "In our tests on 74 crystals, 83 quadrupole couplings of various elements lay typically 10% from the measured ones, and within 25% four times in five, though small ones can be far off."}, "notes": ["The gradients are for atoms at rest. Vzz is the tensor's principal value of largest size. A coupling is the size of eQVzz/h, for the isotope's tabulated quadrupole moment Q (Stone, IAEA, INDC(NDS)-0833, 2021)."], "caution": "Some of these results are doubtful; see the notes after them.", "structure": {"cell": {"a": 5.621, "c": 6.648}, "sites": [["Zr", "4a", 0, 0, 0.25], ["P", "8h", 0.1366, 0.6366, 0]], "relaxed_in": "r²SCAN", "starting_structure": "a calculated one from the Alexandria database"}, "values": {"sites": {"Zr": {"Vzz_1e21_V_per_m2": -2.23, "asymmetry": 0.0, "Vzz_axis": "along c", "isotope": "91Zr", "quadrupole_coupling_size_MHz": 9.49, "highest_NQR_line_MHz": 2.85}, "P": {"Vzz_1e21_V_per_m2": 5.83, "asymmetry": 0.5}}}, "ground_state": {"method": "r²SCAN", "program": "dft", "energy_above_hull_meV_per_atom": 0, "magnetic_order": "none"}, "notes_on_the_results": {"notes": ["At P, a coarser mesh of k-points may change the gradient by up to a quarter, or by 0.04 × 10²¹ V/m² where it is small."]}, "run_times": {"this_property": ["r²SCAN single point with electric field gradients (6 atoms, 16×16×16 k-mesh): 7 s on 16 vCPUs (AMD EPYC).", "r²SCAN single point with electric field gradients (6 atoms, 12×12×12 k-mesh): 9 s on 4 vCPUs (AMD EPYC).", "Together these used 2.5 vCPU-minutes."]}}